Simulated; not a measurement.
{"formula": "SrMnC", "space_group": "P4/nmm", "property": "band gap", "method": {"name": "HSE06, without phonons or spin–orbit coupling", "program": "dft", "known_error": "In our tests HSE06 closed several narrow gaps, of up to 0.3 eV, and an optical one of 0.75 eV. A zero can also be false where the real crystal has a lower symmetry."}, "notes": ["The remaining notes are on the crystal's structure and ground state.", "r²SCAN+rVV10 can give a metal moments that are too large, or that the real one lacks, and can choose the wrong order."], "values": {"band_gap_eV": 0.0}, "structure": {"origin_choice": 2, "cell": {"a": 3.482, "c": 9.015}, "sites": [["Sr", "2c", 0.25, 0.25, 0.2975], ["Mn", "2a", 0.75, 0.25, 0], ["C", "2c", 0.25, 0.25, 0.8884]], "relaxed_in": "r²SCAN+rVV10", "starting_structure": "a calculated one from the Alexandria database"}, "ground_state": {"method": "r²SCAN+rVV10", "program": "dft", "energy_above_hull_meV_per_atom": 47, "band_gap_eV": 0.0, "magnetic_order": "antiferromagnetic"}, "run_times": {"this_property": ["HSE06 single point with band energies (12 atoms, 98 k-points, bands at 11 k-points, spin-polarised): 66 s on 16 vCPUs (AMD EPYC).", "HSE06 single point (12 atoms, 98 k-points, spin-polarised): 26 s on 16 vCPUs (AMD EPYC).", "Together these used 25 vCPU-minutes."]}}